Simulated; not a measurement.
{"formula": "BaCuPS4", "space_group": "I-4", "property": "second-order optical susceptibility", "method": {"name": "r²SCAN perturbation theory to third order, for the electrons at low frequency with the ions held, on the structure from r²SCAN+rVV10", "program": "The DFT code, with our own scripts for the figures over directions", "known_error": "In our tests on 17 crystals with gaps over 1.5 eV in r²SCAN, a main entry was typically 15% from the one measured with infrared light and at worst 3 times it, in NaNO₂, and small entries were far rougher."}, "notes": ["The response has local fields but no excitons, and keeps r²SCAN's own gap, which is about 2.3 eV on its k-mesh, though a mesh can miss the band edges.", "d is half of χ⁽²⁾, in Voigt's notation with x, y and z along a, b and c. Symmetry, and Kleinman's at low frequency, gives the entries that aren't listed, and all change sign in the inverted crystal.", "A powder's d is Kurtz and Perry's root mean square over orientations, which ignores phase matching. The largest d is a size, without its sign.", "Copper's filled 3d levels lie too high in r²SCAN, which often makes the gap far too narrow, so the electrons' response may be several times too large.", "The remaining notes are on the crystal's structure and ground state.", "r²SCAN+rVV10 puts Cu's and Ag's filled d levels too high, so such a compound's gap is typically 0.6 to 1.1 eV too narrow, and can close."], "values": {"powder_d_pm_per_V": 34.0, "largest_d_with_pump_and_harmonic_polarised_alike_pm_per_V": 46.5, "light_polarised_for_that_d": "at θ = 55° from z and φ = 14° from x", "d_pm_per_V": {"d31": -35.8, "d14": -18.5}, "refractive_indices_for_light_polarised": {"across c": 2.358, "along c": 2.165}, "miller_ratio_pm_per_V": 0.438}, "structure": {"cell": {"a": 6.807, "c": 7.751}, "sites": [["Ba", "2a", 0, 0, 0], ["Cu", "2b", 0, 0, 0.5], ["P", "2c", 0, 0.5, 0.25], ["S", "8g", 0.1367, 0.2659, 0.3714]], "relaxed_in": "r²SCAN+rVV10", "starting_structure": "a calculated one from the Alexandria database"}, "ground_state": {"method": "r²SCAN+rVV10", "program": "dft", "energy_above_hull_meV_per_atom": 128, "magnetic_order": "none"}, "notes_on_the_results": {"notes": ["Miller's ratio is the powder's d over the cube of the mean linear susceptibility. The run bounds its own numerical error at 0.02 pm/V in an entry of d."]}, "run_times": {"this_property": ["r²SCAN DFPT Raman tensors and χ⁽²⁾ with their ground state (7 atoms, 4×4×4 k-mesh, further k-points of its own for the field's response): 44 s on 16 vCPUs (Intel Xeon)."]}}